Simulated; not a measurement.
{"formula": "Zr6WIr5", "space_group": "Immm", "property": "Mössbauer parameters", "of": {"nucleus": "193Ir"}, "method": {"name": "r²SCAN", "program": "dft", "known_error": "These runs use's own PAW data, which differ from the ground state's."}, "notes": ["Spin–orbit coupling is left out, which can move the gradients at and beside W and Ir. In our tests it moved some heavy elements' by next to nothing, and Bi's in Bi₂Se₃ by over half."], "caution": "Some of these results are doubtful; see the notes after them.", "values": {"sites": {"Ir1": {"isomer_shift_mm_per_s": 1.62, "quadrupole_splitting_mm_per_s": -3.11, "Vzz_1e21_V_per_m2": -20.1, "asymmetry": 0.1, "Vzz_axis": "along b"}, "Ir2": {"isomer_shift_mm_per_s": 1.33, "quadrupole_splitting_mm_per_s": 0.98, "Vzz_1e21_V_per_m2": 6.31, "asymmetry": 0.23, "Vzz_axis": "along b"}, "Ir3": {"isomer_shift_mm_per_s": 1.65, "quadrupole_splitting_mm_per_s": 0.23, "Vzz_1e21_V_per_m2": 1.44, "asymmetry": 0.42, "Vzz_axis": "along c"}}, "mean_isomer_shift_mm_per_s": 1.52}, "structure": {"cell": {"a": 4.637, "b": 6.643, "c": 13.962}, "sites": [["Zr", "4g", 0, 0.2517, 0], ["Zr", "8l", 0, 0.2489, 0.334], ["W", "2b", 0, 0.5, 0.5], ["Ir", "2c", 0.5, 0.5, 0], ["Ir", "4i", 0, 0, 0.162], ["Ir", "4j", 0.5, 0, 0.325]], "relaxed_in": "r²SCAN", "starting_structure": "a calculated one from the Alexandria database"}, "ground_state": {"method": "r²SCAN", "program": "dft", "energy_above_hull_meV_per_atom": 101, "magnetic_order": "none"}, "notes_on_the_results": {"notes": ["The parameters are for atoms at rest. Velocities are for the γ ray of 73 keV. The splitting has the sign of eQVzz, for the ground level's tabulated quadrupole moment Q of +751 mb (Stone, IAEA, INDC(NDS)-0833, 2021). A site's number counts its element's sites in the structure's order.", "At Ir2, a coarser mesh of k-points changes the quadrupole splitting by 0.07 mm/s.", "At Ir3, a coarser mesh of k-points changes the quadrupole splitting by 0.05 mm/s.", "By Löwdin's projections in the DFT code, Ir1's d orbitals hold 8.01 electrons, and dxy + dx²−y² − (dxz + dyz)/2 − dz² is +0.05, with z along the axis of Vzz; Ir2's d orbitals hold 8.00 electrons, and dxy + dx²−y² − (dxz + dyz)/2 − dz² is −0.06, with z along the axis of Vzz; Ir3's d orbitals hold 8.05 electrons, and dxy + dx²−y² − (dxz + dyz)/2 − dz² is +0.02, with z along the axis of Vzz. These counts move charge from anions to cations, so they compare only between sites with like neighbours, and to about 0.03 electron. A positive imbalance makes Vzz more positive, but uneven p orbitals, which aren't counted, often outweigh it.", "The isomer shift is against Ir metal, from the density at the nucleus by a straight line that is fitted to the measured shifts of 7 sites. So few sites make the known error itself unsure, and five of them are complex ions, which we calculated in salts of our own choice."]}, "run_times": {"this_property": ["r²SCAN single point with electric field gradients (12 atoms, 960 k-points): 3.2 min on 4 vCPUs (Intel Xeon).", "r²SCAN single point with electric field gradients on a coarser k-mesh as a check (12 atoms, 432 k-points): 76 s on 4 vCPUs (Intel Xeon).", "r²SCAN single point (12 atoms, 432 k-points): 10 s on 16 vCPUs (AMD EPYC).", "Together these used 21 vCPU-minutes."]}}